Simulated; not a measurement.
{"material": "bilayer VO(OH)₂", "family": "bilayers of layered halides, oxides and other crystals", "design": {"layer": "VO(OH)2"}, "joint": "bilayer VO(OH)₂", "method": "Two layers in vacuum, at 0 K, with their atoms and lattice relaxed in r²SCAN+rVV10 (PAW, 500 eV, and 700 eV for the lattice). They are also pressed up to 1.2 Å closer and relaxed again, and the lower minimum is kept. Stiffnesses are those between the layers' centres of mass, with each plane of atoms free to move as a whole, and that for shear is the mean of two directions. The parted layers keep the joint's lattice. Where a crystal has two unlike gaps that alternate, only one is calculated. Band gaps are found on a k-mesh, where any spin–orbit shift is r²SCAN's, and any shift to HSE06 is interpolated from a mesh that may be coarser. Energies and forces have no spin–orbit coupling or dipole correction. No other stacking, magnetic order or charge-density wave is sought.", "check_against_measurements": {"summary": "The gap was compared with those of 43 bulk crystals (Crystallography Open Database), 36 of them with halogens outermost. On the 40 that gave a value it was 0.02 Å too wide on average, and 0.11 Å off in a change between two of them, against 1.0 Å for predicting none. Only three had gaps under 2 Å, which came out about 0.16 Å too narrow, and without them the error is 0.09 Å against 0.46. All but one had at most 8 atoms in a layer's cell, as only half of the list does. The comparison leaves out hydroxides, which are unchecked, and five layers with pnictogens outermost that had been compared earlier, one of which was 1.1 Å wider than its bulk crystal. The stiffnesses were compared with 13 crystals' each, nearly all from a bulk crystal's elastic constants or vibrations, which needn't be a bilayer's. A change in the shear stiffness was off by a factor of 2.3, against 2.7 for predicting none, and one in the normal stiffness by a factor of 2.6, which is no better than predicting none. Without that same pnictogen the factors are 1.5 and 1.9. The work of separation is unchecked.", "properties": {"gap between the layers": {"bar": "met", "least_change_taken_as_resolved": "0.35 Å"}}, "failed": {"normal stiffness": "an error in a change of 0.96 in the logarithm, against a bar of 0.25 and 0.88 for predicting no change"}}, "start": "The layers began as they lie in a library's structure of the crystal, in space group 15, which a learned potential had relaxed. Their gap began at 0.46 Å. Once relaxed, they were pressed 1.2 Å closer and relaxed again, which led to the same energy, within 0.002 J/m².", "spins": "The spins began parallel. In one layer as it began, they lower the cell's energy by 1.27 eV. The cell's moment is 4.00 μB.", "k_mesh": [14, 9], "values": {"normal_stiffness_GPa_per_nm": 258.7, "breathing_mode_per_cm": 98.8, "breathing_mode_share_of_rigid_motion": 0.98, "shear_stiffness_GPa_per_nm": 174.3, "shear_modes_per_cm": [46.4, 101.8], "gap_between_outermost_nuclei_angstrom": 0.455, "nearest_atoms": "H–O", "nearest_distance_angstrom": 1.62, "work_of_separation_J_per_m2": 0.903, "rigid_pull_angstrom_and_J_per_m2": [[-0.361, 0.3576], [-0.181, 0.073], [-0.001, 0.0], [0.179, 0.0465], [0.359, 0.1501], [0.539, 0.2742], [0.719, 0.3974], [0.899, 0.5093], [1.079, 0.606]], "one_layer_as_it_lies_in_the_joint": {"method": "HSE06 without spin–orbit coupling", "band_gap_eV": 3.14}, "bilayer": {"method": "HSE06 without spin–orbit coupling", "band_gap_eV": 3.05}}, "structure_before_relaxing": {"lattice_angstrom": [[3.8153, 0.0, 0.0], [0.0, 6.1862, 0.0], [0.0, 0.0, 22.68]], "symbols": ["V", "V", "O", "O", "O", "O", "O", "O", "H", "H", "H", "H", "V", "V", "O", "O", "O", "O", "O", "O", "H", "H", "H", "H"], "positions_angstrom": [[3.57, 1.586, 9.116], [0.245, 4.679, 9.116], [0.009, 3.137, 10.432], [1.879, 1.586, 9.116], [0.009, 0.035, 7.8], [3.806, 0.044, 10.432], [3.806, 3.128, 7.8], [1.937, 4.679, 9.116], [3.076, 3.213, 11.108], [3.076, 6.145, 7.123], [0.74, 0.12, 11.108], [0.74, 3.052, 7.123], [1.662, 4.718, 13.564], [2.153, 1.625, 13.564], [1.917, 0.083, 14.88], [3.786, 4.718, 13.564], [1.917, 3.167, 12.248], [1.898, 3.176, 14.88], [1.898, 0.074, 12.248], [0.029, 1.625, 13.564], [1.168, 0.159, 15.557], [1.168, 3.091, 11.572], [2.647, 3.252, 15.557], [2.647, 6.184, 11.572]], "layer": [0, 0, 0, 0, 0, 0, 0, 0, 0, 0, 0, 0, 1, 1, 1, 1, 1, 1, 1, 1, 1, 1, 1, 1]}, "structure": {"lattice_angstrom": [[3.7966, 0.0, 0.0], [0.0, 5.9997, 0.0], [0.0, 0.0, 22.68]], "symbols": ["V", "V", "O", "O", "O", "O", "O", "O", "H", "H", "H", "H", "V", "V", "O", "O", "O", "O", "O", "O", "H", "H", "H", "H"], "positions_angstrom": [[3.48, 1.516, 9.158], [0.317, 4.515, 9.158], [0.005, 3.022, 10.447], [1.854, 1.509, 9.161], [-0.004, 0.003, 7.863], [3.792, 0.022, 10.447], [3.8, 3.003, 7.863], [1.943, 4.509, 9.161], [3.065, 3.133, 11.113], [3.011, 5.84, 7.324], [0.731, 0.133, 11.113], [0.786, 2.84, 7.324], [1.582, 4.599, 13.523], [2.215, 1.599, 13.523], [1.895, 0.111, 14.818], [3.752, 4.605, 13.52], [1.903, 3.093, 12.234], [1.902, 3.111, 14.818], [1.894, 0.093, 12.234], [0.045, 1.605, 13.52], [1.112, 0.274, 15.357], [1.167, 2.982, 11.568], [2.684, 3.274, 15.357], [2.63, 5.981, 11.568]], "layer": [0, 0, 0, 0, 0, 0, 0, 0, 0, 0, 0, 0, 1, 1, 1, 1, 1, 1, 1, 1, 1, 1, 1, 1]}, "run_times": ["r²SCAN+rVV10 single points, 2 runs (12 atoms): 16 to 26 s each on 16 vCPUs (AMD EPYC, Intel Xeon).", "r²SCAN+rVV10 relaxation of the lattice in the DFT code, 2 runs (24 atoms): 419 to 638 s each on 16 vCPUs (AMD EPYC, Intel Xeon).", "r²SCAN+rVV10 relaxation, 3 runs (12 to 24 atoms): 20 to 209 s each on 16 vCPUs (AMD EPYC).", "r²SCAN+rVV10 single points, 78 runs (24 atoms): 16 to 372 s each on 16 vCPUs (AMD EPYC, Intel Xeon).", "r²SCAN+rVV10 band edges, 4 runs (12 to 24 atoms): 14 to 109 s each on 16 vCPUs (AMD EPYC, Intel Xeon).", "HSE06 band edges, 2 runs (12 to 24 atoms): 657 to 1,199 s each on 16 vCPUs (Intel Xeon)."]}